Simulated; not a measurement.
{"formula": "SrNi2TeO6", "space_group": "R3", "property": "magnetic ground state among collinear orders", "method": {"name": "r²SCAN+U (U = 2.4 eV on Ni)", "program": "dft", "known_error": "On oxides and halides with a U in our tests, it told rightly whether a magnet has a net moment or is an antiferromagnet in 158 of 184, missed measured ordered moments by 0.3 μB on average, and gave an order to 10 of 11 that really have none. Its competing phases and elements may have used one too. Put on one zero, their energies agreed within 0.13 meV per atom in nine of ten, but about one magnetic run in fifty ended in another state."}, "notes": ["The moments are spins alone, and a site's is that within a sphere whose radius is about 0.4 of its atom's shortest bond.", "A label such as Ni1 counts that element's sites, in the structure's order.", "The values with spin–orbit coupling rest on a further run, with no atom moved and the spins started along c. All the others leave it out.", "In our tests on oxides of divalent Mn or Ni, the gap in r²SCAN with a U was mostly too narrow, by up to 1.8 eV."], "caution": "Some of these results are doubtful; see the notes after them.", "structure": {"cell": {"a": 5.341, "c": 14.551}, "sites": [["Sr", "3a", 0, 0, 0], ["Ni", "3a", 0, 0, 0.2124], ["Ni", "3a", 0, 0, 0.7237], ["Te", "3a", 0, 0, 0.5262], ["O", "9b", 0.0016, 0.6808, 0.462], ["O", "9b", 0.1, 0.3633, 0.281]], "relaxed_in": "r²SCAN+U (U = 2.4 eV on Ni)", "starting_structure": "a calculated one from the Open Quantum Materials Database"}, "values": {"magnetic_order": "ferrimagnetic", "kind_of_order_is_decided_in_this_method": true, "net_moment_μB_per_formula_unit": 0.0, "site_moments_μB": {"Ni1": 1.66, "Ni2": -1.69}, "with_spin_orbit": {"sizes_of_spin_moments_μB": {"Ni": 1.67}}, "without_it_on_the_same_k_points": {"sizes_of_spin_moments_μB": {"Ni": 1.67}}, "list_of_orders": [{"order": "the ground state's order (spins opposed in all of the Ni1–Ni2 pairs at 3.83 Å and all at 4.03 Å)", "energy_meV_per_magnetic_atom": -37}, {"order": "spins opposed in none of the Ni1–Ni2 pairs at 3.83 Å and all at 4.03 Å", "energy_meV_per_magnetic_atom": -35}, {"order": "spins opposed in 2/3 of the Ni1–Ni2 pairs at 3.83 Å and 2/3 at 4.03 Å", "energy_meV_per_magnetic_atom": -25}, {"order": "spins opposed in 1/3 of the Ni1–Ni2 pairs at 3.83 Å and 2/3 at 4.03 Å", "energy_meV_per_magnetic_atom": -25}, {"order": "parallel spins", "energy_meV_per_magnetic_atom": 0}]}, "ground_state": {"method": "r²SCAN+U", "program": "dft", "energy_above_hull_meV_per_atom": 67}, "notes_on_the_results": {"notes": ["By their coarse meshes of k-points, the list's energies can be several meV off.", "The crystal lies 67 meV per atom above another structure of this formula, one from our own calculations in space group C2/m.", "Its opposed Ni moments are equal, as in an antiferromagnet, and it counts as ferrimagnetic only because no symmetry relates their sites. Spins are opposed in all of the Ni1–Ni2 pairs at 3.82 Å and in all at 4.03 Å. The pairs that O bridges at over 140° are Ni–O–Ni at 4.03 Å (150°), all opposed.", "This is the lowest state found from nine collinear starts. The list's distances and energies, per Ni, are from rougher runs with fewer k-points, on the structure relaxed from parallel spins. With the two compared states relaxed and with the full k-points, this state lies 40 meV per Ni below parallel spins. The list leaves out further states, from −14.6 up."]}}